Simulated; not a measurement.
{"formula": "Ti5WAl2", "space_group": "I4/mmm", "property": "orbital make-up of the electronic states", "method": {"name": "r²SCAN, with Löwdin's projections of the states", "program": "our DFT code", "known_error": "In our tests on 61 crystals, our DFT code and VASP agreed within 0.05 eV on a centre and 1 point on a share nine times in ten, but another choice of orbitals often changes a share by 10 to 60% of itself, and typically moves a centre by 0.1 eV, or by 0.3 for an early metal's d and 0.7 for a metal's p."}, "notes": ["Our DFT code projects the states on free atoms' orbitals, made orthogonal by Löwdin's method, and our own script averages over energy, so counts and shares are approximate.", "A shell's centre is the mean energy of the middle 80% of its filled states, over all its element's atoms, and its marks are the means around their 10% and 90% points. Its count includes its share of the bonds, so a formally empty shell has one too.", "Energies are from the Fermi level, and states are counted down to −17 eV. A shell may have gaps between its marks, so its centre is a mean and needn't be a level. Weight in a distant band can pull a mark far out, and the centre too.", "Densities of states are of both spins, and are converged to about 5%, except beside narrow peaks and in dips. Those at the Fermi level are averaged over about 0.1 eV, so beside a steep edge they take in its tail.", "The rest of the states lies in shells that aren't named, such as most elements' outer s, or in no orbital, as between the atoms. Most metals' empty p shells aren't projected on, so their neighbours' counts and shares take in part of that weight.", "These states are calculated without spin–orbit coupling, which would split W 5d.", "The remaining notes are on the crystal's structure and ground state.", "r²SCAN can give a metal moments that are too large, or that the real one lacks, and can choose the wrong order."], "caution": "The crystal's structure or ground state is in some doubt; see the notes after the results.", "structure": {"cell": {"a": 4.625, "c": 12.299}, "sites": [["Ti", "2a", 0, 0, 0], ["Ti", "8g", 0, 0.5, 0.1206], ["W", "2b", 0, 0, 0.5], ["Al", "4e", 0, 0, 0.2519]], "relaxed_in": "r²SCAN", "starting_structure": "a calculated one from the Alexandria database"}, "values": {"filled_shells": {"Ti 3d": {"electrons_per_atom": 2.9, "centre_eV": -1.36, "lower_mark_eV": -3.3, "upper_mark_eV": -0.3}, "W 5d": {"electrons_per_atom": 5.2, "centre_eV": -1.65, "lower_mark_eV": -3.0, "upper_mark_eV": -0.6}, "Al 3p": {"electrons_per_atom": 2.5, "centre_eV": -2.51, "lower_mark_eV": -5.5, "upper_mark_eV": -0.6}}, "states_at_the_fermi_level_per_eV_per_atom": 0.45, "mean_states_per_eV_per_atom_in_ranges_from_the_fermi_level": {"−1.5 to 0 eV": 1.16, "−0.3 to 0 eV": 0.73, "0 to 0.3 eV": 0.6, "0 to 1.5 eV": 0.94}, "shares_at_the_fermi_level_percent": {"Ti 3d": 72, "Al 3p": 12, "W 5d": 6, "the rest": 11}, "states_at_the_fermi_level_per_eV_per_atom_of_its_element": {"Ti 3d": 0.51, "W 5d": 0.2, "Al 3p": 0.22}}, "ground_state": {"method": "r²SCAN", "program": "our DFT code", "energy_above_hull_meV_per_atom": 36, "magnetic_order": "antiferromagnetic"}, "notes_on_the_results": {"notes": ["Within 1.5 eV of the Fermi level the density of states, per eV and atom and averaged over about 0.1 eV, is highest (1.83) at +1.45 eV. Within 1.5 eV of the Fermi level it is lowest (0.45) at the Fermi level.", "The remaining notes are on the crystal's structure and ground state.", "In its magnetic order, a distortion strains the crystal by up to 0.2%, which is averaged out in the structure that is given."]}, "run_times": {"this_property": ["Our DFT code, r²SCAN single point with density of states (16 atoms, 6×6×6 k-mesh, 1,440-point k-mesh for the density of states, spin-polarised): 1.8 min on 16 vCPUs (Intel Xeon)."]}}